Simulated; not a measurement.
{"formula": "BaCuZn3", "space_group": "Cmcm", "property": "optical response and colour of a metal", "method": {"name": "r²SCAN", "program": "dft", "known_error": "In our tests on 21 metals, its reflectance near 633 nm missed the measured one by 4 percentage points in the median, but by 19 to 28 in copper, TiN and AuAl₂, and in an earlier test by 38 in VN."}, "notes": ["The spectrum is that of independent particles, without local fields or spin–orbit coupling. The free electrons' damping isn't calculated, but taken as 0.1 eV. The transitions between bands are smeared by 0.1 eV, and their lifetimes, which would smooth peaks and dips, are left out.", "A reflectance is a flat surface's at normal incidence, and the colour is that of its mirror reflection in daylight. They and ε are means over polarisations. The film is free-standing and has that mean ε, and the sunlight is AM1.5G. The sphere is far smaller than the wavelength, and a value for a range is a mean over photon energy.", "r²SCAN puts the filled d bands of Cu too high, so any transitions from them begin too low, in a true metal by some tenths of an eV.", "The lowest plasmon is taken as the first energy at which ε₁ rises through zero with an ε₂ under 2, or under 5 if that zero is sharp. The strongest peak of energy loss can lie far higher. Over 8 eV ε₁ often grazes zero, so the plasmon can be many eV wide, and another zero could have counted. Its energy hasn't been tested against measurement."], "values": {"unscreened_plasma_energy_of_free_electrons_eV": 4.19, "least_unscreened_plasma_energy_over_polarisations_eV": 4.11, "polarisation_of_plasmon_and_onset": "none, as they are those of the mean ε", "lowest_plasmon_eV": 11.0, "interband_onset_eV": null, "reflectance_percent": {"450 nm": 60, "550 nm": 61, "633 nm": 64, "650 nm": 65}, "permittivity_at_633_nm": {"ε1": -9.3, "ε2": 18}, "interband_ε2": {"0.5 eV": 92, "0.75 eV": 58, "1 eV": 50, "1.25 eV": 33, "1.5 eV": 24, "2 eV": 17, "3 eV": 11, "5 eV": 4.1}, "plasmonic_quality_−ε1/ε2_at_633_nm": 0.51, "colour_CIELAB": {"L*": 83, "a*": 1, "b*": 1, "C*": 2}, "sunlight_absorbed_by_an_opaque_piece_percent": 33, "daylight_through_a_10_nm_film_percent": 25, "width_of_hyperbolic_range_eV": 0.0, "absorption_of_a_small_sphere_in_water_um2_per_um3": {"400 to 700 nm": 17, "700 to 1350 nm": 4.4}, "mean_interband_ε2_from_800_to_2500_nm": 48}, "structure": {"cell": {"a": 6.617, "b": 11.741, "c": 5.082}, "sites": [["Ba", "4c", 0, 0.3975, 0.25], ["Cu", "4a", 0, 0, 0], ["Zn", "4c", 0, 0.8029, 0.25], ["Zn", "8g", 0.1989, 0.1485, 0.25]], "relaxed_in": "r²SCAN", "starting_structure": "a calculated one from the Alexandria database"}, "ground_state": {"method": "r²SCAN", "program": "dft", "energy_above_hull_meV_per_atom": 79, "magnetic_order": "none"}, "notes_on_the_results": {"notes": ["The free electrons' plasma energy is 4.19 eV (4.2 along a, 4.3 along b and 4.1 along c). With the transitions between bands, the lowest plasmon lies at 11.00 eV, where the mean ε₁ rises through zero and ε₂, with the free electrons' part, is 0.86.", "The mean ε₂ of the transitions between bands is already over 1 at 0.3 eV, the lowest energy that is looked at, so no onset is given. A clear window, in which it stays under 1 just above the plasmon, is looked for only where the plasmon lies under 5 eV.", "At 633 nm, depending on the polarisation, it reflects 61% along a, 70% along b and 61% along c, a contrast of 9 points.", "The absorption of a small sphere of it in water has no strong, clear peak between 0.5 and 5 eV, but rises to 133 μm² per μm³ by 5 eV. The sphere's plasmon needs ε₁ near −3.5 and a small ε₂."]}, "run_times": {"this_property": ["r²SCAN single point with independent-particle optics (10 atoms, 336 k-points, 168-point k-mesh for the optics, 135 bands, k·p interpolation between the k-points): 83 s on 4 vCPUs (AMD EPYC)."]}}